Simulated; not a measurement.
{"material": "amorphous In₅₄Sn₄₀Si₆ oxide", "nominal_atomic_percent": {"In": 19.78, "O": 63.37, "Si": 2.2, "Sn": 14.65}, "how_its_cells_were_made": "The learned potential PET-MAD-S 1.6 cooled 6 melts of about 101 atoms (starting temperature 3300 to 4000 K) at 73 to 88 K/ps, with its pressure corrected to DFT's, to 45% of their starting temperature, and then to 300 K in a few ps. VASP, in r²SCAN+rVV10 without spin, then relaxed each glass's atoms and volume at 0 K. Springs kept the hot anions from pairing. So fast a quench leaves more disorder than a real glass has, and the composition may really crystallise or unmix.", "cells": 6, "density": {"method": "The volume that VASP's r²SCAN+rVV10 gave after the learned potential's quench.", "known_error": "It was 4% from the measured density (root mean square) in 45 oxide glasses and dense films.", "g_per_cm3": 6.53}, "thermal_conductivity": {"method": "Calculated by the harmonic theory of Allen and Feldman, in r²SCAN+rVV10 without spin, by our plane-wave PAW DFT code. That relaxed each cell's atoms again at its volume, to 0.003 eV/Å, and found its force constants by perturbation theory, at 500 eV and Γ. They were interpolated to 4×4×4 wavevectors, with the long-ranged forces of the Born charges. A mode's diffusivity sums its couplings to the others by the heat flux, and we gave that sum's delta function a Gaussian's standard deviation of 1 to 1.1 meV, which is four spacings of the lower half of the modes. The modes have Bose–Einstein statistics, and the structure is frozen at every temperature. Anharmonicity, the long free paths of sound waves, any electrons' heat and a film's interfaces are left out.", "known_error": "It usually reads low, and it failed its check on films. For about 55 bulk oxide glasses at room temperature, it gave a median 0.8 of the measured value, and 0.65 to 1.1 for eight in ten. About a quarter of those were measured as diffusivities, which we multiplied by our own heat capacities. For 19 oxide and nitride films the median was 0.8 too, but that range was 0.5 to 1.6, and it predicted the changes between one laboratory's films no better than assuming none. In–Zn and In–Ga–Zn oxides read 0.45 to 0.75, and no oxide of Hf or Zr could be checked. Other temperatures are nearly unchecked, and the cold values can be much lower still, as Si₃N₄'s was at 100 K.", "numerical_tests": "In tests on three to fourteen oxide cells each, other k-points, a higher cutoff or HSE06 moved the value at 300 K by under 2%. Twice the atoms moved Al₂O₃'s by 2%, and SiO₂'s by −1 ± 8%. VASP's force constants, with our own sum, agreed within 3% in two cells.", "cautions": ["Some of these results are doubtful; see the notes after them."], "at_300_k_w_per_m_k": 0.77, "its_standard_error_over_the_cells": 0.02, "by_cell_at_300_k_w_per_m_k": {"1": 0.777, "2": 0.728, "3": 0.723, "4": 0.773, "5": 0.807, "6": 0.81}, "thermal_diffusivity_at_300_k_mm2_per_s": 0.315, "by_temperature_w_per_m_k": {"100 K": 0.432, "150 K": 0.568, "200 K": 0.661, "250 K": 0.725, "300 K": 0.77, "400 K": 0.824, "500 K": 0.853, "600 K": 0.87}, "notes_on_the_results": {"cautions": ["In cell 1, some interpolated modes away from Γ are imaginary, and are left out."]}}, "minimum_thermal_conductivity": {"method": "Cahill and Pohl's formula, for comparison, with the speeds of sound from Voigt's averages of VASP's r²SCAN+rVV10 elastic constants. For those a learned potential proposed how the ions follow a strain.", "known_error": "For about 75 oxides and nitrides, the value at 300 K was a median 1.0 times the measured one, and 0.7 to 1.6 for eight in ten. Such cells' Young's moduli average about a fifth under the measured ones, so the speeds are probably a tenth low.", "longitudinal_and_transverse_speeds_km_per_s": [5.09, 2.53], "at_300_k_w_per_m_k": 0.91, "at_high_temperature_w_per_m_k": 1.0}, "thermodynamics": {"method": "Our harmonic sums over the same r²SCAN+rVV10 modes of our DFT code, at constant volume.", "known_error": "They weren't checked against measurements. They leave out anharmonicity, expansion, the glass transition and the configurational entropy.", "heat_capacity_j_per_g_k": {"100 K": 0.163, "150 K": 0.239, "200 K": 0.298, "250 K": 0.342, "300 K": 0.374, "400 K": 0.415, "500 K": 0.438, "600 K": 0.453}, "vibrational_entropy_at_300_k_j_per_k_and_mole_of_atoms": 20.8, "zero_point_energy_mev_per_atom": 66.7}, "vibrations": {"method": "Our sums over the same harmonic r²SCAN+rVV10 modes and Allen–Feldman diffusivities of our DFT code, with the cells pooled. A participation ratio is 1 where all atoms share a mode's energy equally.", "known_error": "They weren't checked against measurements. In four cells of various glasses, VASP's wavenumbers agreed within about 5 cm⁻¹ (root mean square). So small a cell describes the lowest band poorly, and overstates a localised mode's participation ratio.", "columns": ["per cent of the modes", "their mean diffusivity in mm²/s", "per cent of the conductivity at 300 K", "their mean participation ratio at Γ", "per cent of the infrared intensity at Γ, by the Born charges of every cell"], "by_wavenumber_per_cm": {"0 to 100": [10.2, 0.551, 23.2, 0.24, 1.4], "100 to 200": [20.6, 0.408, 33.5, 0.34, 7.1], "200 to 300": [16.4, 0.26, 15.8, 0.37, 13.0], "300 to 400": [12.2, 0.211, 8.5, 0.27, 19.4], "400 to 500": [12.4, 0.25, 8.8, 0.27, 23.7], "500 to 600": [12.2, 0.229, 6.7, 0.24, 15.1], "600 to 700": [8.8, 0.169, 2.9, 0.15, 9.7], "700 to 800": [4.3, 0.06, 0.4, 0.06, 3.2], "800 to 900": [1.5, 0.024, 0.0, 0.04, 2.6], "900 to 1000": [1.1, 0.033, 0.0, 0.03, 3.8], "1000 to 1100": [0.3, 0.022, 0.0, 0.02, 1.2]}}, "dielectric_response": {"method": "Perturbation theory in r²SCAN+rVV10 by our DFT code, on a shifted 2×2×2 mesh, with the ions' part from the harmonic modes at Γ. One soft mode can dominate that part in a cell, so these are medians over every cell.", "known_error": "These weren't themselves checked against measurements. In 356 oxide cells both constants were a median 2% above those of a method in VASP, whose static constant erred by about 25% against measured oxides. That one was 1.6 to 1.8 times too high for five of nine films with much La or Zr, and only 0.4 to 0.6 of the four highest measured constants, those of Nb₂O₅, SrTa₂O₆, LaLuO₃ and a bismuth borate.", "electronic_dielectric_constant": 4.26, "static_dielectric_constant": 15.8, "mean_born_charges_e": {"In": 3.34, "O": -2.09, "Si": 3.34, "Sn": 4.03}}, "run_times": ["r²SCAN+rVV10 relaxation, perturbation theory with a field and Allen–Feldman sums in our DFT code, 6 runs (101 atoms): 654 to 762 s each on 16 vCPUs (AMD EPYC, Intel Xeon)."]}